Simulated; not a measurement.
{"formula": "Li2TaO3", "space_group": "Fddd", "property": "elastic stiffness", "method": {"name": "r²SCAN, from the stresses under strains of about 1% with the atoms relaxed, at 0 K", "program": "dft", "known_error": "In our tests of r²SCAN on semiconductors and insulators without moments, the bulk modulus was typically 6% from the measured one (167 crystals), and the shear modulus 4%, mostly too high (57)."}, "notes": ["The constants are the independent ones, in Voigt's notation, with x along a and y in the plane of a and b.", "The first three moduli are a polycrystal's, as Hill's means of Reuss's and Voigt's bounds, and they give the sound speeds and the Debye temperature. The hydrostatic bulk modulus is a single crystal's, in the limit of zero pressure. The minimum conductivity is Cahill's estimate of what vibrations alone would carry in the same solid fully disordered, at high temperature, and isn't the crystal's.", "An elastically stable crystal can still have unstable vibrations.", "The values leave out spin–orbit coupling."], "values": {"bulk_modulus_GPa": 122, "shear_modulus_GPa": 72.7, "young_modulus_GPa": 182, "poisson_ratio": 0.25, "elastically_stable": true, "elastic_constants_GPa": {"C11": 222, "C12": 86.6, "C13": 57.0, "C22": 144, "C23": 90.7, "C33": 286, "C44": 100, "C55": 50.1, "C66": 107}, "density_g_per_cm3": 7.05, "hydrostatic_bulk_modulus_GPa": 118, "bulk_modulus_bounds_GPa": [118, 125], "shear_modulus_bounds_GPa": [66.1, 79.3], "universal_anisotropy_index": 1.0, "bulk_over_shear_modulus": 1.67, "young_moduli_along_x_y_z_GPa": [170, 93.5, 229], "linear_compressibilities_along_x_y_z_per_TPa": [2.33, 4.52, 1.6], "longitudinal_sound_speed_km_per_s": 5.57, "transverse_sound_speed_km_per_s": 3.21, "mean_sound_speed_km_per_s": 3.57, "debye_temperature_K": 501, "minimum_lattice_thermal_conductivity_W_per_m_K": 1.5}, "structure": {"origin_choice": 2, "cell": {"a": 6.141, "b": 8.515, "c": 17.503}, "sites": [["Li", "16g", 0.125, 0.125, 0.0472], ["Li", "16g", 0.125, 0.125, 0.3699], ["Ta", "16g", 0.125, 0.125, 0.5498], ["O", "16e", 0.3645, 0.125, 0.125], ["O", "32h", 0.1239, 0.3551, 0.7125]], "relaxed_in": "r²SCAN", "starting_structure": "a calculated one from the Alexandria database"}, "ground_state": {"method": "r²SCAN", "program": "dft", "energy_above_hull_meV_per_atom": 103, "magnetic_order": "none"}, "notes_on_the_results": {"notes": ["The remaining notes are on the crystal's structure and ground state.", "At its size, the gap in r²SCAN is typically 20 to 40% too narrow, by our tests, and can be under half the real one."]}, "run_times": {"this_property": ["r²SCAN relaxation in a fixed cell for the elastic constants, 7 runs (24 atoms, 256 k-points): from 14 s (3 steps) to 47 s (6 steps) on 16 vCPUs (AMD EPYC), summing to 3.8 min.", "r²SCAN single point for the elastic constants (24 atoms, 256 k-points): 9 s on 16 vCPUs (AMD EPYC).", "Together these used 63 vCPU-minutes."]}}